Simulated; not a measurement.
{"formula": "Tl3ScSb2Te6", "space_group": "C2/m", "property": "orbital make-up of the electronic states", "method": {"name": "r²SCAN+rVV10, with Löwdin's projections of the states", "program": "our DFT code", "known_error": "In our tests on 61 crystals, our DFT code and VASP agreed within 0.05 eV on a centre and 1 point on a share nine times in ten, but another choice of orbitals often changes a share by 10 to 60% of itself, and typically moves a centre by 0.1 eV, or by 0.3 for an early metal's d and 0.7 for a metal's p."}, "notes": ["Our DFT code projects the states on free atoms' orbitals, made orthogonal by Löwdin's method, and our own script averages over energy, so counts and shares are approximate.", "A shell's centre is the mean energy of the middle 80% of its filled states, over all its element's atoms, and its marks are the means around their 10% and 90% points. Its count includes its share of the bonds, so a formally empty shell has one too.", "Energies are from the valence-band top, and states are counted down to −17 eV. A shell may have gaps between its marks, so its centre is a mean and needn't be a level. Weight in a distant band can pull a mark far out, and the centre too.", "The shares of the highest filled and the lowest empty state are means over any states that are degenerate with them. Those within 0.3 eV can differ, since a flatter band nearby can outweigh that state.", "The rest of the states lies in shells that aren't named, such as most elements' outer s, or in no orbital, as between the atoms. Most metals' empty p shells aren't projected on, so their neighbours' counts and shares take in part of that weight.", "The d shell of Sc is wide enough to take in part of the neighbours' states, so its weight in the filled states can be too high.", "These states are calculated without spin–orbit coupling, which would split Sb 5p, Te 5p and Tl 6p.", "The remaining notes are on the crystal's structure and ground state.", "Without spin–orbit coupling, a narrow gap in r²SCAN+rVV10 of a compound of Sb, Te, Hg or Tl can be too wide as well as too narrow.", "With spin–orbit coupling a gap in r²SCAN+rVV10 is usually too narrow, so it needn't be nearer the real one than the gap without."], "structure": {"cell": {"a": 7.576, "b": 13.128, "c": 8.287, "beta": 107.74}, "sites": [["Tl", "2a", 0, 0, 0], ["Tl", "4g", 0, 0.3311, 0], ["Sc", "2d", 0, 0.5, 0.5], ["Sb", "4h", 0, 0.166, 0.5], ["Te", "4i", 0.2484, 0, 0.7121], ["Te", "8j", 0.2319, 0.3388, 0.712]], "relaxed_in": "r²SCAN+rVV10", "starting_structure": "a calculated one from the Alexandria database"}, "values": {"filled_shells": {"Tl 6s": {"electrons_per_atom": 1.9, "centre_eV": -5.29, "lower_mark_eV": -6.6, "upper_mark_eV": -1.4}, "Tl 6p": {"electrons_per_atom": 1.1, "centre_eV": null, "lower_mark_eV": null, "upper_mark_eV": -1.3}, "Sc 3d": {"electrons_per_atom": 1.7, "centre_eV": -2.22, "lower_mark_eV": null, "upper_mark_eV": -0.8}, "Sb 5s": {"electrons_per_atom": 1.9, "centre_eV": -8.97, "lower_mark_eV": -12.5, "upper_mark_eV": -1.8}, "Sb 5p": {"electrons_per_atom": 2.7, "centre_eV": null, "lower_mark_eV": null, "upper_mark_eV": -2.2}, "Te 5s": {"electrons_per_atom": 1.8, "centre_eV": -11.18, "lower_mark_eV": -12.4, "upper_mark_eV": -7.8}, "Te 5p": {"electrons_per_atom": 4.4, "centre_eV": -2.59, "lower_mark_eV": -5.5, "upper_mark_eV": -1.0}}, "shares_within_0.3_eV_of_the_valence_band_top_percent": {"Te 5p": 59, "Tl 6s": 19, "Sb 5p": 9, "Sc 3d": 5, "Te 5s": 3, "Tl 6p": 3, "Sb 5s": 1, "the rest": 1}, "shares_within_0.3_eV_of_the_conduction_band_bottom_percent": {"Sb 5p": 35, "Tl 6p": 29, "Sc 3d": 12, "Te 5p": 12, "Te 5s": 7, "Tl 6s": 1, "the rest": 4}, "shares_of_the_highest_filled_state_percent": {"Te 5p": 56, "Sb 5p": 20, "Tl 6s": 16, "Te 5s": 5, "Tl 6p": 1, "the rest": 1}, "shares_of_the_lowest_empty_state_percent": {"Tl 6p": 50, "Sb 5p": 25, "Te 5s": 12, "Te 5p": 9, "the rest": 4}}, "ground_state": {"method": "r²SCAN+rVV10", "program": "our DFT code", "energy_above_hull_meV_per_atom": 0, "magnetic_order": "none"}, "notes_on_the_results": {"notes": ["Part of Tl 6p lies far down, among the s bands, which pull its lower mark down to −11.6 eV, and can pull its centre too, which comes out at −4.36 eV, so neither is given as a value.", "Part of Sb 5p lies far down, among the s bands, which pull its lower mark down to −9.5 eV, and can pull its centre too, which comes out at −4.13 eV, so neither is given as a value.", "Part of Sc 3d lies far down, among the s bands, which pull its lower mark down to −7.0 eV, so that isn't given as a value."]}, "run_times": {"this_property": ["Our DFT code, r²SCAN+rVV10 single point with density of states (12 atoms, 100 k-points, 567-point k-mesh for the density of states): 54 s on 16 vCPUs (Intel Xeon)."]}}